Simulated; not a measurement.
{"formula": "La3PdCu3", "space_group": "Imm2", "property": "electric field gradients and quadrupole couplings", "method": {"name": "r²SCAN", "program": "our DFT code", "known_error": "In our tests on 74 crystals, none a known magnet or with a U, 83 quadrupole couplings lay typically 10% from the measured ones, but small ones can be far off, and in four salts with nearly degenerate d orbitals Fe's Mössbauer splittings were mostly 1.6 to 3 times too large."}, "notes": ["The gradients are for atoms at rest. Vzz is the tensor's principal value of largest size. A coupling is the size of eQVzz/h, for the isotope's tabulated quadrupole moment Q (Stone, IAEA, INDC(NDS)-0833, 2021). A site's number counts its element's sites in the structure's order.", "The gradient at Pd is what is left of large parts that cancel. In our repeats of gradients over 0.3 × 10²¹ V/m² that passed our other checks, our DFT code's and VASP's sizes differed by over a quarter at 3 of 36 sites of Pd and 12 of 55 of Pt.", "At La1, La2, La3 and Pd, a coarser mesh of k-points may change the gradient by up to a quarter, or by 0.04 × 10²¹ V/m² where it is small.", "The gradients are those of the magnetic state, whose order, uneven filling of the orbitals or slight distortion can give a site a gradient or an asymmetry that the structure's symmetry forbids. Where it makes a site's atoms differ, the largest is given. An NQR line leaves out the hyperfine field of that order, which would split it."], "caution": "The crystal's structure or ground state is in some doubt; see the notes after the results.", "values": {"sites": {"La1": {"Vzz_1e21_V_per_m2": -2.53, "asymmetry": 0.13, "isotope": "139La", "quadrupole_coupling_size_MHz": 12.6, "highest_NQR_line_MHz": 2.7}, "La2": {"Vzz_1e21_V_per_m2": 2.88, "asymmetry": 0.15, "isotope": "139La", "quadrupole_coupling_size_MHz": 14.4, "highest_NQR_line_MHz": 3.07}, "La3": {"Vzz_1e21_V_per_m2": -1.86, "asymmetry": 0.64, "isotope": "139La", "quadrupole_coupling_size_MHz": 9.26, "highest_NQR_line_MHz": 1.9}, "Pd": {"Vzz_1e21_V_per_m2": 9.45, "asymmetry": 0.3, "isotope": "105Pd", "quadrupole_coupling_size_MHz": 151, "highest_NQR_line_MHz": 44.4}, "Cu1": {"Vzz_1e21_V_per_m2": 5.28, "asymmetry": 0.26, "Vzz_axis": "along a", "isotope": "63Cu", "quadrupole_coupling_size_MHz": 28.1, "highest_NQR_line_MHz": 14.2}, "Cu2": {"Vzz_1e21_V_per_m2": 4.78, "asymmetry": 0.22, "Vzz_axis": "along a", "isotope": "63Cu", "quadrupole_coupling_size_MHz": 25.5, "highest_NQR_line_MHz": 12.8}, "Cu3": {"Vzz_1e21_V_per_m2": 5.88, "asymmetry": 0.26, "Vzz_axis": "along a", "isotope": "63Cu", "quadrupole_coupling_size_MHz": 31.3, "highest_NQR_line_MHz": 15.8}}}, "structure": {"cell": {"a": 3.949, "b": 4.344, "c": 19.404}, "sites": [["La", "2a", 0, 0, 0], ["La", "2a", 0, 0, 0.365], ["La", "2b", 0, 0.5, 0.1802], ["Pd", "2b", 0, 0.5, 0.6173], ["Cu", "2a", 0, 0, 0.5422], ["Cu", "2a", 0, 0, 0.8135], ["Cu", "2b", 0, 0.5, 0.7488]], "relaxed_in": "r²SCAN", "starting_structure": "a calculated one from the Alexandria database"}, "ground_state": {"method": "r²SCAN", "program": "our DFT code", "energy_above_hull_meV_per_atom": 40, "magnetic_order": "ferromagnetic", "kind_of_order_is_decided_in_this_method": false}, "notes_on_the_results": {"notes": ["By Löwdin's projections, Cu1's d orbitals hold 9.71 electrons, and dxy + dx²−y² − (dxz + dyz)/2 − dz² is 0.00, with z along the axis of Vzz; Cu2's d orbitals hold 9.72 electrons, and dxy + dx²−y² − (dxz + dyz)/2 − dz² is 0.00, with z along the axis of Vzz; Cu3's d orbitals hold 9.72 electrons, and dxy + dx²−y² − (dxz + dyz)/2 − dz² is 0.00, with z along the axis of Vzz. These counts move charge from anions to cations, so they compare only between sites with like neighbours, and to about 0.03 electron. A positive imbalance makes Vzz more positive, but uneven p orbitals, which aren't counted, often outweigh it.", "The remaining notes are on the crystal's structure and ground state.", "The magnetic order is undecided, since the lowest states are too close to rank with confidence. DFT often gives a metal weak moments that the real one lacks, so this one's may not be real."]}, "run_times": {"this_property": ["Our DFT code, r²SCAN single point with electric field gradients, 2 runs (7 atoms, spin-polarised): 1.8 min (1,296 k-points) and 3.4 min (2,352 k-points) on 16 vCPUs (AMD EPYC).", "Our DFT code, r²SCAN single point (7 atoms, 560 k-points, spin-polarised): 73 s on 16 vCPUs (AMD EPYC).", "Together these used 1.7 vCPU-hours."]}}